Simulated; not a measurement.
{"formula": "Ce5ThP6", "space_group": "C2/m", "property": "magnetic ground state among collinear orders", "method": {"name": "r²SCAN", "program": "dft", "known_error": "On compounds of Ce, Yb and the actinides in our tests, it told rightly whether a magnet has a net moment or is an antiferromagnet in 29 of 41, and gave moments to 30 of 43 that have no magnetic order. Its competing phases and elements may have used any of our builds. Put on one zero, their energies agreed within 0.13 meV per atom in nine of ten, but about one magnetic run in fifty ended in another state."}, "notes": ["The moments are spins alone, and a site's is that within a sphere whose radius is about 0.4 of its atom's shortest bond.", "A label such as Ce1 counts that element's sites, in the structure's order.", "The values with spin–orbit coupling rest on a further run, with no atom moved and the spins started along c. All the others leave it out. A small change in Ce's spin doesn't show that the coupling matters little.", "The polarisation is averaged over about 0.1 eV.", "r²SCAN leaves the 4f electron of trivalent Ce at the Fermi level, which can make an insulator a metal. A partly filled 4f shell has several states in r²SCAN, and a calculation can end in one that is up to 0.1 eV per atom above the lowest.", "r²SCAN can give a metal moments that are too large, or that the real one lacks, and can choose the wrong order.", "The moment on Ce is the spin alone, without the orbital moment, which opposes the spin and is usually larger."], "caution": "Some of these results are doubtful; see the notes after them.", "values": {"magnetic_order": "ferromagnetic", "kind_of_order_is_decided_in_this_method": false, "net_moment_μB_per_formula_unit": 4.84, "magnetisation_T": 0.18, "site_moments_μB": {"Ce1": 0.92, "Ce2": 0.91, "Ce3": 0.9}, "spin_polarisation_at_fermi_level_percent": 64, "with_spin_orbit": {"sizes_of_spin_moments_μB": {"Ce": 0.88}, "net_spin_moment_μB_per_formula_unit": 4.61}, "without_it_on_the_same_k_points": {"sizes_of_spin_moments_μB": {"Ce": 0.9}, "net_spin_moment_μB_per_formula_unit": 4.72}, "list_of_orders": [{"order": "spins opposed in none of the Ce1–Ce2 pairs at 4.18 Å, none of the Ce2–Ce2 pairs at 4.18 Å, half of the Ce2–Ce3 pairs at 4.19 Å and none of the Ce3–Ce3 pairs at 4.19 Å", "energy_meV_per_magnetic_atom": 0.0}, {"order": "parallel spins", "energy_meV_per_magnetic_atom": 0}, {"order": "spins opposed in none of the Ce1–Ce2 pairs at 4.18 Å, half of the Ce2–Ce2 pairs at 4.18 Å, 1/4 of the Ce2–Ce3 pairs at 4.19 Å and 1/3 of the Ce3–Ce3 pairs at 4.19 Å", "energy_meV_per_magnetic_atom": 0.1}, {"order": "spins opposed in all of the Ce1–Ce2 pairs at 4.18 Å, all of the Ce2–Ce2 pairs at 4.18 Å, half of the Ce2–Ce3 pairs at 4.19 Å and 2/3 of the Ce3–Ce3 pairs at 4.19 Å", "energy_meV_per_magnetic_atom": 0.5}]}, "structure": {"cell": {"a": 7.256, "b": 12.57, "c": 7.261, "beta": 109.48}, "sites": [["Ce", "2a", 0, 0, 0], ["Ce", "4g", 0, 0.3324, 0], ["Ce", "4h", 0, 0.1664, 0.5], ["Th", "2d", 0, 0.5, 0.5], ["P", "4i", 0.253, 0, 0.748], ["P", "8j", 0.2525, 0.165, 0.2522]], "relaxed_in": "r²SCAN", "starting_structure": "a calculated one from the Alexandria database"}, "ground_state": {"method": "r²SCAN", "program": "dft", "energy_above_hull_meV_per_atom": 0}, "notes_on_the_results": {"notes": ["By their coarse meshes of k-points, the list's energies can be several meV off.", "The magnetic order is undecided, since the lowest states are too close to rank with confidence. One of them has a net moment of 1.0 μB per formula unit, and the values are for another.", "This is the lowest state found from 31 collinear starts. The list's distances and energies, per Ce, are from rougher runs with fewer k-points, on the structure relaxed from parallel spins. With the full k-points, and relaxed only where that promised a gain, the best other state lies 1.6 meV per Ce higher. The list leaves out further states, from +0.4 up."]}}